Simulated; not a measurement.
{"material": "amorphous SiO₂/largely crystalline HfO₂ with an oxide layer of 50% Tb and 50% W", "family": "dipole layers between amorphous silica and largely crystalline hafnia", "design": {"dopant": "W", "codopant": "Tb", "share": 50}, "added_cations_1e14_per_cm2": {"Tb": 3.63, "W": 3.63}, "method": "Learned potentials made this structure. NEP89 quenched the two films, and PET-MAD relaxed them, and then, with every mass set to 25 u, melted the middle of the stack at 5000 K, held it at 3200 K for 4.5 ps, cooled it to 1400 K in 9 ps and then to 100 K, and relaxed it. r²SCAN in our DFT code at 500 eV (PAW, Γ point, dipole correction) then relaxed it for up to 12 steps, towards 0.12 eV/Å. Atoms tagged 0 stayed where the potentials put them, and those tagged 2 moved as one body. The undoped stacks' and crystalline oxides' values were calculated beforehand in our DFT code, with the same PAW files. A threshold shift is the vacuum step of a blank, which is the same stack with a layer of HfO₂, less this stack's. The learned potential is poor for open 4f shells, so it melted Y in place of Tb, and only the DFT relaxation tells the two apart. There Tb is trivalent, with its 4f electrons held in the core, so their levels are left out of the gap.", "check_against_measurements": {"summary": "This method missed its check against measured shifts twice. At first, against the stack with no layer, only three of La, Al, Y, Mg and Sc had the right sign, where four were asked. The blank was brought in after that, and Ti, Ta, Sr and three lanthanides were tried, the last with Y standing in for them in the melt. Differences between layers were then 0.32 V off (root mean square), where 0.25 was allowed and predicting no change gives 0.44. Against the blank, ten of the 11 shifts were too negative, and two of the three measured as positive weren't reproduced. The most negative shift was about twice the largest reported for it, and for the four new elements with negative measured shifts, differences were no better than predicting none. So the check supports a large change's direction, and not its size. Most measured doses are unknown, and two values are inferred from abstracts. The other elements, and the gap, thickness and energy, are unchecked.", "properties": {"threshold shift": {"bar": "missed, with differences between layers 0.32 V off, where 0.25 was allowed and predicting no change gives 0.44, and two of three measured positive shifts not reproduced", "least_change_taken_as_resolved": "0.75 V"}}}, "limits": "There is no silicon channel, gate metal or fixed charge, and the layer was put at the interface by hand. The potentials have no explicit long-range electrostatics. PET-MAD's energies favour large dipoles more than r²SCAN's do, so it probably exaggerates differences between layers. The slab's free faces can set its gap. The melt's height is fixed by an assumed volume for each oxide, which the added thickness mostly repeats.", "caution": "Some of these results are doubtful; see the notes after them.", "zero_of_the_shifts": "The blank only adds HfO₂ to HfO₂, which should shift nothing, yet its vacuum step lies 0.26 ± 0.05 V from that of the stack with no layer, for an unknown cause. So the zero of these shifts is unsure by about that much, and those from the blank were mostly more negative than the measured ones. This layer's mean shift is negative from the blank and positive from the stack with no layer, so the calculation doesn't show which way it moves a threshold.", "cells": 125, "threshold_shift_V": {"mean": -0.208, "standard_error": 0.063}, "added_thickness_angstrom": {"mean": 3.497, "standard_error": 0.025}, "slab_gap_r2SCAN_plus_HSE06_opening_eV": {"mean": 4.065, "standard_error": 0.07}, "energy_per_cation_from_crystalline_oxide_eV": {"mean": -0.129, "standard_error": 0.035}, "single_cells_shifts_V": [0.1, -1.86, 0.29, -1.13, 0.36, -0.67, -0.65, -1.36, -0.14, 0.39, -0.99, -1.7, -0.65, 0.01, 0.55, 0.1, 0.28, 0.49, -0.01, -0.16, -0.26, -0.3, 0.72, -0.42, -0.68, -0.29, 0.5, -1.06, -0.8, -0.32, -0.54, 0.12, -2.45, -0.08, 0.94, -0.99, -1.52, -0.16, -0.14, -0.29, 0.67, -0.35, -0.63, -0.3, -0.83, 0.79, 0.92, 0.15, 0.71, -1.05, -0.03, 0.8, -0.07, -0.0, -0.25, 0.06, -0.1, -1.56, -0.76, -0.08, -0.46, 0.71, -1.44, -0.97, -1.46, -0.04, -0.04, -1.38, 0.13, 0.61, 0.27, 1.17, 0.43, -0.16, 0.28, -0.69, 0.23, 0.08, 0.5, -1.4, 0.36, -1.0, -1.56, 0.02, 0.02, 0.18, -0.96, -0.04, -0.64, 0.62, 1.23, 0.01, 0.26, -0.35, -0.06, -0.41, -0.71, -0.19, 0.88, 0.4, -0.08, 0.24, -0.1, -0.44, -0.16, -0.01, -1.15, 1.49, -0.36, -0.87, 0.21, 1.24, -0.27, -0.51, -0.91, -0.2, -0.36, -0.44, -0.24, 0.5, -0.81, -0.81, -0.65, 0.66, 0.32], "report": "Means over 125 cells, each ± its standard error. Learned potentials melted, quenched and relaxed them, and r²SCAN relaxed their middles further.\nLeft out: 3 because the gap was under 0.2 eV.\nThreshold shift from the blank: −0.21 ± 0.06 V. Single cells scatter by 0.71 V, with quartiles of −0.65, −0.14 and +0.26 V.\nThat is a dipole of −0.08 ± 0.02 D for each added cation, counted positive where the hafnia's side is positive.\nFrom the stack with no layer, the shift would be +0.05 ± 0.07 V. The check against measurements didn't settle which zero is better. The two zeros give opposite signs here.\nFormal ionic charges on the same atoms, with no electronic screening, would give +0.13 ± 0.32 V from the blank.\nIn 3 of the cells, HSE06 at fixed atoms moves the shift by −0.04 ± 0.04 V. That isn't included.\nNo measured shift was compared for Tb.\nNo measured shift was compared for W.\nTb: effective coordination number 5.4, with Tb–O bonds of 2.28 Å. Of its oxygens, 30% also bind Si and 45% Hf. Its depths have a standard deviation of 2.1 Å.\nW: effective coordination number 4.4, with W–O bonds of 1.83 Å. Of its oxygens, 15% also bind Si and 47% Hf. Its depths have a standard deviation of 1.5 Å.\nAgainst the stack with no layer, Si–O–Si bridges change by +0.0 ± 0.2 a cell, and oxygens on just one Si by +0.1 ± 0.4. Against the blank, whose HfO₂ itself opens about two bridges, they change by +2.0 ± 0.2 and −4.0 ± 0.4.\nThickness added to the stack with no layer: +3.50 ± 0.02 Å. The melt was held 3.44 Å taller, by an assumed 47.4 Å³ for each added cation with its oxygen, so this thickness mostly repeats an input.\nGap of the whole slab: 4.06 ± 0.07 eV, against 5.09 in the blank. It is r²SCAN's mean of 3.01 eV, plus the 1.05 eV that HSE06 adds in 3 of the cells.\nIn r²SCAN the highest filled state lies 95% on O, with 29% in the two unmelted outer layers. In r²SCAN the lowest empty state lies 54% on W, 39% on O, with 2% in the two unmelted outer layers. A state's shares are as our DFT code divides it among the atoms, and another division would give other shares.\nEnergy to take in a cation from Tb₂O₃ (space group 206, relaxed in r²SCAN in VASP) and WO₃ (space group 14, relaxed in r²SCAN in VASP): −0.13 ± 0.04 eV. It includes what the fast quench leaves in the glass.\nThe learned potential is poor for open 4f shells, so it melted Y in place of Tb, and only the DFT relaxation tells the two apart. There Tb is trivalent, with its 4f electrons held in the core, so their levels are left out of the gap.\nr²SCAN's root mean square force on the melted atoms was 0.19 eV/Å before it relaxed them. The largest force left in a cell has a median of 0.10 eV/Å, and is at most 2.71.", "notes_on_the_results": {"known_limit": "Where our DFT code holds a lanthanide's 4f shell in the core, it uses pslibrary's PAW files with an added f projector. That projector was set by agreement with VASP, so a repeat in VASP isn't wholly independent. "}, "run_times": ["melt and quench of 2 cells with the learned potential PET-MAD, 64 runs (170 atoms): 2,822 to 5,839 s each on 4 vCPUs (AMD EPYC, Intel Xeon).", "r²SCAN relaxation in our DFT code, 128 runs (170 atoms): 163 to 1,241 s each on 16 vCPUs (AMD EPYC, Intel Xeon).", "HSE06 single point in our DFT code, 3 runs (170 atoms): 606 to 1,069 s each on 16 vCPUs (AMD EPYC, Intel Xeon)."]}